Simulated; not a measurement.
{"formula": "SmAlO3", "space_group": "Pnma", "property": "band gap under pressure", "method": {"name": "r²SCAN, from cells of slightly less and more volume with the shape and atoms relaxed, at 0 K", "program": "our DFT code", "known_error": "In our tests of r²SCAN on nine mostly stiff crystals without moments, the gap's dE/d ln V was on average 1.0 eV from the measured one and its dE/dP 7 meV per GPa, though a soft crystal's error per GPa can be many times that; none of those tests used our PAW files with 4f in the core."}, "notes": ["With 4f held in the core, the band edges are those of the other electrons, and the real crystal may have a 4f level between them.", "The remaining notes are on the crystal's structure and ground state.", "Sm is calculated as trivalent, with its 4f electrons held in the core, so their moment and levels are left out. Its PAW file is pslibrary's, regenerated with an added f projector that was set by agreement with VASP.", "Sm's empty 4f level may really lie below the conduction band, and narrow the gap.", "The gap in r²SCAN is usually too narrow, unless a real 4f level lies inside it."], "values": {"gap_slope_with_pressure_meV_per_GPa": -24.5, "gap_slope_with_log_volume_eV": 4.84, "least_direct_gap_slope_with_log_volume_eV": 4.85, "hydrostatic_bulk_modulus_GPa": 197}, "measured": ["Measured: bulk modulus 198 GPa (orthorhombic perovskite, Brillouin scattering)."], "structure": {"cell": {"a": 5.291, "b": 7.47, "c": 5.283}, "sites": [["Sm", "4c", 0.0292, 0.25, 0.4927], ["Al", "4a", 0, 0, 0], ["O", "4c", 0.4896, 0.25, 0.568], ["O", "8d", 0.2229, 0.5364, 0.7237]], "relaxed_in": "r²SCAN", "starting_structure": "a measured one from the Crystallography Open Database"}, "ground_state": {"method": "r²SCAN", "program": "our DFT code", "energy_above_hull_meV_per_atom": 0, "band_gap_eV": 5.17, "magnetic_order_without_4f_moments": "none"}, "notes_on_the_results": {"notes": ["With 2% less and more volume (steps of 0.02 in ln V), and the shape and atoms relaxed, the pressure changes by +4.11 and −3.78 GPa, which is a bulk modulus of 197 GPa. Each 1% of volume changes a by 0.43%, b by 0.34% and c by 0.23%.", "The r²SCAN gap changes by −104 meV when squeezed and by +90 meV when stretched, so dE/d ln V is 4.84 eV and dE/dP is −24.5 meV per GPa.", "The least direct gap changes by −104 meV when squeezed and by +90 meV when stretched, so its dE/d ln V is 4.85 eV and its dE/dP is −24.6 meV per GPa."]}, "run_times": {"this_property": ["Our DFT code, r²SCAN relaxation in a fixed cell, 6 runs (20 atoms, 200 k-points): from 9 s (1 step) to 26 s (4 steps) on 16 vCPUs (AMD EPYC), summing to 92 s.", "Our DFT code, r²SCAN single point with band energies, 3 runs (20 atoms, 54 k-points, bands at 42 k-points): 14 s each on 4 vCPUs (AMD EPYC), summing to 42 s.", "Together these used 27 vCPU-minutes."]}}